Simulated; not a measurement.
{"material": "amorphous Hf₈₀Y₁₁Mg₉ oxide", "nominal_atomic_percent": {"Hf": 28.02, "Mg": 3.15, "O": 64.97, "Y": 3.85}, "how_its_cells_were_made": "The learned potential PET-MAD-S 1.6 cooled 6 melts of about 100 atoms (starting temperature 4400 to 4500 K) at 96 to 99 K/ps, with its pressure corrected to DFT's, to 45% of their starting temperature, and then to 300 K in a few ps. VASP, in r²SCAN+rVV10 without spin, then relaxed each glass's atoms and volume at 0 K. Springs kept the hot anions from pairing. So fast a quench leaves more disorder than a real glass has, and the composition may really crystallise or unmix.", "cell": "Number 3 of 6. One cell's values scatter about the glass's.", "atoms_in_the_cell": {"Hf": 28, "Mg": 3, "O": 65, "Y": 4}, "structure": {"method": "A learned potential's quench, last relaxed in r²SCAN+rVV10 by our DFT code.", "cubic_cell_side_angstrom": 10.807, "positions_angstrom": {"Hf": [[7.37, 6.77, 1.2], [7.9, 4.12, 9.39], [7.98, 0.8, 10.12], [8.16, 4.76, 3.64], [4.25, 2.35, 7.28], [2.07, 3.46, 10.31], [7.93, 9.92, 2.73], [3.36, 7.87, 5.48], [5.98, 10.08, 7.93], [1.09, 5.08, 3.79], [4.92, 8.67, 0.47], [10.61, 6.26, 9.13], [10.05, 3.73, 1.12], [10.01, 1.91, 4.35], [4.09, 0.95, 10.36], [0.57, 0.35, 0.28], [1.81, 10.68, 5.9], [2.57, 9.91, 2.41], [5.19, 5.75, 9.98], [6.95, 2.18, 1.86], [7.74, 2.36, 6.66], [8.14, 8.19, 8.95], [10.5, 7.7, 1.31], [1.98, 5.29, 6.92], [5.24, 10.8, 4.67], [9.04, 5.59, 6.44], [5.01, 5.44, 3.17], [6.69, 7.63, 5.25]], "Mg": [[8.73, 10.14, 5.74], [10.28, 10.09, 7.94], [5.51, 4.97, 6.58]], "O": [[3.53, 9.53, 6.66], [9.26, 1.19, 6.15], [6.21, 3.86, 2.98], [3.64, 4.7, 10.6], [9.33, 0.21, 3.72], [8.33, 2.8, 0.19], [3.37, 8.18, 1.84], [5.95, 1.65, 0.24], [7.18, 5.53, 5.57], [6.98, 9.91, 9.78], [8.17, 9.85, 7.67], [8.73, 2.95, 2.68], [0.05, 6.16, 7.09], [9.67, 4.81, 10.18], [10.14, 8.25, 8.69], [8.88, 7.59, 0.06], [9.01, 5.51, 1.9], [9.81, 0.07, 9.81], [9.92, 5.64, 4.48], [8.19, 0.52, 1.3], [0.64, 9.38, 1.38], [6.64, 8.69, 1.66], [1.06, 1.37, 4.8], [6.86, 5.04, 0.17], [6.37, 0.48, 6.3], [3.61, 0.44, 3.53], [6.92, 6.45, 3.27], [6.41, 0.79, 3.23], [1.37, 10.54, 7.8], [9.22, 8.34, 2.79], [3.6, 1.19, 5.88], [7.6, 2.13, 8.66], [8.7, 3.45, 5.12], [2.05, 9.16, 4.37], [3.09, 4.78, 3.02], [3.71, 4.31, 7.1], [1.36, 4.85, 8.83], [3.01, 2.26, 8.97], [0.34, 2.35, 0.03], [4.77, 6.31, 5.04], [8.67, 7.63, 5.78], [8.48, 6.25, 8.4], [0.86, 6.83, 2.65], [1.09, 4.64, 0.96], [1.33, 0.75, 2.14], [4.52, 9.69, 9.44], [6.09, 4.8, 8.5], [6.17, 8.15, 7.15], [4.93, 8.81, 4.51], [8.81, 3.91, 7.55], [6.41, 7.44, 10.16], [1.78, 6.59, 5.09], [4.23, 10.43, 1.15], [5.1, 6.36, 1.41], [3.12, 2.27, 0.85], [2.22, 10.61, 10.3], [5.89, 3.07, 6.26], [0.33, 3.31, 3.04], [10.7, 9.65, 5.92], [7.24, 9.49, 4.58], [1.43, 4.05, 5.43], [5.18, 1.09, 8.54], [2.92, 7.08, 7.33], [0.93, 7.17, 10.54], [3.78, 7.33, 10.12]], "Y": [[10.67, 7.92, 4.65], [2.46, 2.28, 3.07], [2.59, 6.31, 0.98], [2.63, 8.88, 8.71]]}}, "density": {"method": "The volume that VASP's r²SCAN+rVV10 gave after the learned potential's quench.", "known_error": "It was 4% from the measured density (root mean square) in 45 oxide glasses and dense films.", "g_per_cm3": 8.51}, "thermal_conductivity": {"method": "Calculated by the harmonic theory of Allen and Feldman, in r²SCAN+rVV10 without spin, by our plane-wave PAW DFT code. That relaxed the cell's atoms again at its volume, to 0.003 eV/Å, and found its force constants by perturbation theory, at 500 eV and Γ. They were interpolated to 4×4×4 wavevectors, with the long-ranged forces of the Born charges. A mode's diffusivity sums its couplings to the others by the heat flux, and we gave that sum's delta function a Gaussian's standard deviation of 1.1 meV, which is four spacings of the lower half of the modes. The modes have Bose–Einstein statistics, and the structure is frozen at every temperature. Anharmonicity, the long free paths of sound waves, any electrons' heat and a film's interfaces are left out.", "known_error": "It usually reads low, and it failed its check on films. For about 55 bulk oxide glasses at room temperature, it gave a median 0.8 of the measured value, and 0.65 to 1.1 for eight in ten. About a quarter of those were measured as diffusivities, which we multiplied by our own heat capacities. For 19 oxide and nitride films the median was 0.8 too, but that range was 0.5 to 1.6, and it predicted the changes between one laboratory's films no better than assuming none. In–Zn and In–Ga–Zn oxides read 0.45 to 0.75, and no oxide of Hf or Zr could be checked. Other temperatures are nearly unchecked, and the cold values can be much lower still, as Si₃N₄'s was at 100 K.", "cautions": ["Some of these results are doubtful; see the notes after them."], "at_300_k_w_per_m_k": 0.853, "along_x_y_and_z_at_300_k_w_per_m_k": [0.839, 0.872, 0.85], "by_temperature_w_per_m_k": {"100 K": 0.42, "150 K": 0.579, "200 K": 0.701, "250 K": 0.79, "300 K": 0.853, "400 K": 0.933, "500 K": 0.976, "600 K": 1.0}, "notes_on_the_results": {"cautions": ["In this cell, some interpolated modes away from Γ are imaginary, and are left out."]}}, "dielectric_response": {"method": "Perturbation theory in r²SCAN+rVV10 by our DFT code, on a shifted 2×2×2 mesh, with the ions' part from the harmonic modes at Γ. One soft mode can dominate that part in a cell.", "known_error": "These weren't themselves checked against measurements. In 356 oxide cells both constants were a median 2% above those of a method in VASP, whose static constant erred by about 25% against measured oxides. That one was 1.6 to 1.8 times too high for five of nine films with much La or Zr, and only 0.4 to 0.6 of the four highest measured constants, those of Nb₂O₅, SrTa₂O₆, LaLuO₃ and a bismuth borate.", "electronic_dielectric_constant": 4.17, "static_dielectric_constant": 18.0, "mean_born_charges_e": {"Hf": 4.88, "Mg": 2.18, "O": -2.44, "Y": 3.88}}, "run_times": ["r²SCAN+rVV10 relaxation, perturbation theory with a field and Allen–Feldman sums in our DFT code (100 atoms): 912 s on 16 vCPUs (AMD EPYC)."]}